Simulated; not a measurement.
{"formula": "MgCr2V2S8", "space_group": "Imm2", "property": "magnetic ground state among collinear orders", "method": {"name": "r²SCAN", "program": "dft", "known_error": "On insulators without a U in our tests, it told rightly whether a magnet has a net moment or is an antiferromagnet in 124 of 135, missed measured ordered moments by 0.4 μB on average, and gave an order to 9 of 22 that really have none. Its competing phases and elements may have used one too. Put on one zero, their energies agreed within 0.13 meV per atom in nine of ten, but about one magnetic run in fifty ended in another state."}, "notes": ["The moments are spins alone, and a site's is that within a sphere whose radius is about 0.4 of its atom's shortest bond.", "A label such as S1 counts that element's sites, in the structure's order."], "caution": "Some of these results are doubtful; see the notes after them.", "values": {"magnetic_order": "ferromagnetic", "kind_of_order_is_decided_in_this_method": true, "net_moment_μB_per_formula_unit": 8.0, "magnetisation_T": 0.38, "site_moments_μB": {"Cr": 2.71, "V": 1.18, "S1": -0.11, "S2": -0.09, "S3": -0.1, "S4": -0.09}, "list_of_orders": [{"order": "parallel spins", "energy_meV_per_magnetic_atom": 0}, {"order": "spins opposed in none of the V–V pairs at 3.01 Å, all of the Cr–V pairs at 3.25 Å, none of the Cr–Cr pairs at 3.64 Å, none of the Cr–V pairs at 3.76 Å and none of the V–V pairs at 3.92 Å", "energy_meV_per_magnetic_atom": 17.0}, {"order": "spins opposed in none of the V–V pairs at 3.01 Å, none of the Cr–V pairs at 3.25 Å, all of the Cr–Cr pairs at 3.64 Å, half of the Cr–V pairs at 3.76 Å and none of the V–V pairs at 3.92 Å", "energy_meV_per_magnetic_atom": 18.3}, {"order": "spins opposed in all of the V–V pairs at 3.01 Å, half of the Cr–V pairs at 3.25 Å, none of the Cr–Cr pairs at 3.64 Å, none of the Cr–V pairs at 3.76 Å and none of the V–V pairs at 3.92 Å (0.8 μB on V)", "energy_meV_per_magnetic_atom": 77}]}, "structure": {"cell": {"a": 6.93, "b": 7.131, "c": 9.887}, "sites": [["Mg", "2a", 0, 0, 0], ["Cr", "4d", 0, 0.2447, 0.3695], ["V", "4c", 0.217, 0, 0.6018], ["S", "4c", 0.2405, 0, 0.3719], ["S", "4c", 0.2734, 0, 0.853], ["S", "4d", 0, 0.2437, 0.6154], ["S", "4d", 0, 0.2818, 0.1286]], "relaxed_in": "r²SCAN", "starting_structure": "a calculated one from the Materials Project"}, "ground_state": {"method": "r²SCAN", "program": "dft", "energy_above_hull_meV_per_atom": 45}, "notes_on_the_results": {"notes": ["By their coarse meshes of k-points, the list's energies can be several meV off.", "This is the lowest state found from 13 collinear starts. The list's distances and energies, per Cr or V atom, are from rougher runs with fewer k-points, on the structure relaxed from parallel spins. With the two compared states relaxed and with the full k-points, the best other state lies 11.4 meV per Cr or V atom higher. The list leaves out further states, from +22 up.", "Calculated moments can open a gap as narrow as this crystal's in one that is really a metal, as r²SCAN's do in TaSe₂, though a real gap may also be wider."]}}